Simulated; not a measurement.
{"formula": "Tb5Au2Sb", "space_group": "I4/mcm", "property": "optical response and colour of a metal", "method": {"name": "r²SCAN", "program": "our DFT code", "known_error": "In our tests on 21 metals, its reflectance near 633 nm missed the measured one by 4 percentage points in the median, but by 19 to 28 in copper, TiN and AuAl₂, and in an earlier test by 38 in VN."}, "notes": ["The spectrum is that of independent particles, without local fields or spin–orbit coupling. The free electrons' damping isn't calculated, but taken as 0.1 eV. The transitions between bands are smeared by 0.1 eV, and their lifetimes, which would smooth peaks and dips, are left out.", "A reflectance is a flat surface's at normal incidence, and the colour is that of its mirror reflection in daylight. They and ε are means over polarisations. The film is free-standing and has that mean ε, and the sunlight is AM1.5G. The sphere is far smaller than the wavelength, and a value for a range is a mean over photon energy.", "r²SCAN puts the filled d bands of Au too high, so any transitions from them begin too low, in a true metal by some tenths of an eV. The 4f electrons of Tb are held in the core, so every transition from or to them is missing.", "The lowest plasmon is taken as the first energy at which ε₁ rises through zero with an ε₂ under 2, or under 5 if that zero is sharp. The strongest peak of energy loss can lie far higher. Over 8 eV ε₁ often grazes zero, so the plasmon can be many eV wide, and another zero could have counted. Its energy hasn't been tested against measurement.", "The remaining notes are on the crystal's structure and ground state.", "Tb is calculated as trivalent, with its 4f electrons held in the core, so their moment and levels are left out. Its PAW file is pslibrary's, regenerated with an added f projector that was set by agreement with VASP.", "The ground state's values with spin–orbit coupling are our DFT code's without it, plus the changes that VASP finds in r²SCAN, since our DFT code can't add it with our PAW files that hold 4f electrons in the core."], "values": {"unscreened_plasma_energy_of_free_electrons_eV": 2.31, "least_unscreened_plasma_energy_over_polarisations_eV": 2.17, "polarisation_of_plasmon_and_onset": "along c", "lowest_plasmon_eV": 13.39, "interband_onset_eV": null, "reflectance_percent": {"450 nm": 39, "550 nm": 47, "633 nm": 51, "650 nm": 53}, "permittivity_at_633_nm": {"ε1": -3.1, "ε2": 13}, "interband_ε2": {"0.5 eV": 57, "0.75 eV": 45, "1 eV": 37, "1.25 eV": 28, "1.5 eV": 20, "2 eV": 12, "3 eV": 7.6, "5 eV": 7.5}, "plasmonic_quality_−ε1/ε2_at_633_nm": 0.25, "colour_CIELAB": {"L*": 74, "a*": 0, "b*": 9, "C*": 9}, "sunlight_absorbed_by_an_opaque_piece_percent": 46, "daylight_through_a_10_nm_film_percent": 38, "width_of_hyperbolic_range_eV": 0.0, "absorption_of_a_small_sphere_in_water_um2_per_um3": {"400 to 700 nm": 24, "700 to 1350 nm": 6.3}, "mean_interband_ε2_from_800_to_2500_nm": 36}, "structure": {"cell": {"a": 8.084, "c": 13.001}, "sites": [["Tb", "4c", 0, 0, 0], ["Tb", "16l", 0.1556, 0.6556, 0.1421], ["Au", "8h", 0.3633, 0.8633, 0], ["Sb", "4a", 0, 0, 0.25]], "relaxed_in": "r²SCAN", "starting_structure": "a calculated one from the Materials Project"}, "ground_state": {"method": "r²SCAN", "program": "our DFT code", "energy_above_hull_meV_per_atom": 12, "magnetic_order_without_4f_moments": "none"}, "notes_on_the_results": {"notes": ["The free electrons' plasma energy is 2.31 eV (2.2 across c and 2.6 along c). The plasmon is given for light polarised along c, where the crystal conducts best. That polarisation's ε₁ first rises through zero at 0.40 eV, but with an ε₂ of 78 that is too damped to count as a plasmon. The lowest zero that is sharp, or has little loss, is the plasmon at 13.39 eV.", "Up to 8 eV, the mean ε₂ of the transitions between bands has a local peak of 8.7 at 6.0 eV. For light polarised along c, the ε₂ of the transitions between bands is already over 1 at 0.3 eV, the lowest energy that is looked at, so no onset is given. A clear window, in which it stays under 1 just above the plasmon, is looked for only where the plasmon lies under 5 eV.", "At 633 nm, depending on the polarisation, it reflects 48% across c and 58% along c, a contrast of 10 points.", "The absorption of a small sphere of it in water has no strong, clear peak between 0.5 and 5 eV, but rises to 57 μm² per μm³ by 5 eV. The sphere's plasmon needs ε₁ near −3.5 and a small ε₂.", "From 5.10 eV to 5.73 eV, ε₁ is negative for one polarisation and positive for another, and that is the widest of several such stretches. But to count as hyperbolic it has to be larger in size than ε₂ in both, and no such range is 0.05 eV wide. Within that stretch it comes nearest at 5.36 eV, where ε is 1.1 + 6.6i across c and −0.84 + 6.6i along c."]}, "run_times": {"this_property": ["Our DFT code, r²SCAN single point with independent-particle optics (16 atoms, 144 k-points, 36-point k-mesh for the optics, 276 bands, k·p interpolation between the k-points): 2.4 min on 4 vCPUs (AMD EPYC)."]}}